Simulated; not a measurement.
{"formula": "MgTiW(PO4)3", "space_group": "Cc", "property": "band gap", "method": {"name": "HSE06, without phonons or spin–orbit coupling", "program": "dft", "known_error": "In our tests on 44 magnetic insulators of 3d metals, HSE06 missed the measured gap, mostly an edge of absorption, by 0.7 eV on average, and was usually too wide."}, "notes": ["The least direct gap is taken within one spin.", "HSE06's band edges were sought on its k-mesh, at points where the ground state's bands lie at or near their edges, and where its own levels pointed to a narrower gap. So a place that symmetry doesn't fix is usually taken from those bands, and is only rough.", "Spin–orbit coupling, which is left out, may change this gap.", "An atomic sphere holds only a third to three quarters of a 4d or 5d ion's spin.", "Coordinates of k are in the reciprocal axes of the conventional cell.", "The remaining notes are on the crystal's structure and ground state.", "The gap in r²SCAN+U may be too narrow, but a U on Mo or W can also open a gap in a crystal that is really a metal.", "The magnetic orders were compared without spin–orbit coupling, which is strong on W, and can change which is lowest.", "r²SCAN+U can choose the wrong magnetic order, or give one to a crystal that really has none.", "A U can give moments to a compound with one d electron that really has none, as it does the metal SrVO₃, and VO₂, whose ions really pair.", "With a U, an order of the d orbitals can distort a crystal far more than it really does."], "caution": "Some of these results are doubtful; see the notes after them.", "structure": {"cell": {"a": 14.649, "b": 8.663, "c": 8.592, "beta": 124.04}, "sites": [["Mg", "4a", 0, 0.2499, 0], ["Ti", "4a", 0.1433, 0.2502, 0.8672], ["W", "4a", 0.3556, 0.248, 0.6494], ["P", "4a", 0.0991, 0.3971, 0.4637], ["P", "4a", 0.2466, 0.0476, 0.258], ["P", "4a", 0.3957, 0.3977, 0.0578], ["O", "4a", 0.0126, 0.3264, 0.2654], ["O", "4a", 0.0805, 0.4277, 0.9484], ["O", "4a", 0.0867, 0.3374, 0.6152], ["O", "4a", 0.1564, 0.1508, 0.102], ["O", "4a", 0.1942, 0.0504, 0.8323], ["O", "4a", 0.2089, 0.3483, 0.4952], ["O", "4a", 0.2837, 0.3602, 0.018], ["O", "4a", 0.3036, 0.0518, 0.6877], ["O", "4a", 0.3415, 0.151, 0.4122], ["O", "4a", 0.4067, 0.3463, 0.9003], ["O", "4a", 0.4164, 0.4233, 0.5712], ["O", "4a", 0.4821, 0.3271, 0.2505]], "relaxed_in": "r²SCAN+U (U = 1.4 eV on Ti and 3 eV on W)", "starting_structure": "a calculated one from the Alexandria database"}, "values": {"band_gap_eV": 1.74, "gap_type": "indirect, but nearly direct", "valence_top_at": "zone-boundary point k = (1, 0, 0)", "conduction_bottom_at": "near k = (0, 0.5, 0)", "least_direct_gap_eV": 1.77, "least_direct_gap_at": "zone-boundary point k = (1, 0, 0)", "band_gap_with_spin_orbit_eV": null, "sizes_of_the_largest_moments_within_atomic_spheres_μB": {"W": 0.9, "Ti": 0.69}}, "ground_state": {"method": "r²SCAN+U", "program": "dft", "energy_above_hull_meV_per_atom": 35, "band_gap_eV": 1.06, "band_gap_with_spin_orbit_eV": 1.07, "magnetic_order": "ferrimagnetic", "kind_of_order_is_decided_in_this_method": false}, "notes_on_the_results": {"notes": ["Both edges belong to the majority spin.", "HSE06 can hold up moments and open a false gap in a compound of a 4d or 5d metal that is really a metal, as many ruthenates and molybdates are.", "HSE06 with spin–orbit coupling isn't set up here for magnets. The change that the coupling makes in r²SCAN+U would leave a gap of 1.74 eV, but what it does to this partly filled shell there needn't hold in HSE06.", "The remaining notes are on the crystal's structure and ground state.", "The crystal's relaxation began in space group R3c with 36 atoms in the primitive cell, and didn't keep that symmetry.", "The lowest calculated mixture of competing phases rests on the fitted energy of W, with which that metal's compounds are usually off by 0.1 eV for each of its atoms, and seldom by over 0.3. Alloys and other metal-rich compounds of W are left out in r²SCAN+U, and one of them might lower the mixture.", "The magnetic order is undecided, since the lowest states are too close to rank with confidence.", "The gap depends on the order: in r²SCAN+U and on the same k-points, another state, with opposed spins and no net moment, has a gap that is 0.07 eV wider."]}, "run_times": {"this_property": ["HSE06 single point with band energies (36 atoms, 16 k-points, bands at 4 k-points, spin-polarised): 2.8 min on 16 vCPUs (AMD EPYC)."]}}